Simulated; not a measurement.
{"formula": "Nb", "space_group": "Im-3m", "property": "dilute substitutional solute", "of": {"solute": "Sc"}, "method": {"name": "r²SCAN supercell, relaxed in a fixed cell and corrected for its strain", "program": "dft", "known_error": "In pure non-magnetic metals, plain r²SCAN missed 22 measured heats of solution by 0.13 eV on average and up to 0.5, 32 changes of volume by 0.6 Å³ and up to 3.8, with transition metals' the worst, and 18 bindings with a vacancy by 0.07 eV and up to 0.2, and all three heats at saturation were 0.3 to 0.7 eV too high."}, "notes": ["One atom of Sc took the place of one of Nb in a supercell of 54 atoms that repeats every 9.9 Å, and the atoms were relaxed in the fixed cell.", "No site between the atoms was calculated. Each relaxation kept its starting symmetry, so a lower form with less would have been missed. Zero-point motion and the entropy of vibrations are left out."], "structure": {"cell": {"a": 3.302}, "sites": [["Nb", "2a", 0, 0, 0]], "relaxed_in": "r²SCAN", "starting_structure": "a measured one from the Crystallography Open Database"}, "values": {"replaces": "Nb", "heat_of_solution_from_its_element_eV": 0.66, "heat_of_solution_at_saturation_eV": 0.66, "change_of_volume_Å3_per_solute_atom": 3.8, "strongest_binding_with_a_neighbouring_vacancy_eV": 0.56}, "ground_state": {"method": "r²SCAN", "program": "dft", "energy_above_hull_meV_per_atom": 0, "magnetic_order": "none"}, "notes_on_the_results": {"notes": ["Its heat of solution is 0.66 eV, counted from hcp Sc (space group P6_3/mmc, ferromagnetic in r²SCAN, unlike the real metal; the moments lower it by about 40 meV per atom). None of the compounds of Sc that were calculated would form first, so the heat at saturation is the same. The higher that is, the less dissolves.", "Relaxing moves the nearest atoms: 14 Nb by 0.03 Å outwards on average. By the cell's stress and the host's bulk modulus, each atom of Sc would swell the crystal by 3.8 Å³, or 21% of a mean atom's volume. The Sc has next to no moment.", "Its binding energy with a vacancy of Nb at 2.86 Å is 0.56 eV, so they attract. There the Sc moves 0.52 Å towards the empty site, which is 18% of the way. With other neighbours it is 0.04 eV for Nb at 3.30 Å. Each is counted from the solute and the vacancy in cells of their own, with every cell corrected for its strain."]}, "run_times": {"this_property": ["Choice of a supercell: 4 s on 16 vCPUs (AMD EPYC).", "r²SCAN single point, 3 runs (1 atom, 6,912 k-points): 3 to 5 s each on 4 vCPUs (AMD EPYC), summing to 12 s.", "r²SCAN single point, 8 runs: from 23 s (53 atoms, 3×3×3 k-mesh, spin-polarised) to 94 s (53 atoms, 128 k-points) on 16 vCPUs (AMD EPYC), summing to 6.8 min.", "r²SCAN relaxation in a fixed cell, 8 runs (3×3×3 k-mesh): from 14 s (54 atoms, 3 steps) to 91 s (53 atoms, 9 steps) on 16 vCPUs (AMD EPYC), summing to 5.0 min.", "Together these used 3.2 vCPU-hours.", "Its runs, timed or not, include those on the perfect crystal, but not any shared ones behind its elements' energies and its competing phases."]}}